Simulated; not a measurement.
{"formula": "AgSc5S8", "space_group": "F-43m", "property": "Raman spectrum", "method": {"name": "harmonic modes at Γ, from force constants, Born charges and Raman tensors by perturbation theory in r²SCAN, with Placzek's formula for a powder's areas at 532 nm and 300 K, off resonance", "program": "The DFT code, with our own scripts for the modes, their symmetries and their areas", "known_error": "In our tests on 40 insulators, half of 110 measured Raman lines were met within 1.4%, and nine in ten within 7%; the line of largest area was the one that is measured strongest in 8 of 10 crystals (whose spectra we took from memory), and no efficiency was set against a measured one."}, "notes": ["Strongest means of largest area. Widths aren't calculated, and a narrow line may stand taller.", "Only a few kinds of bond are examined in naming a mode's motion, so it may also stretch others.", "Stability away from Γ wasn't calculated.", "The remaining notes are on the crystal's structure and ground state.", "r²SCAN puts Cu's and Ag's filled d levels too high, so such a compound's gap is typically 0.6 to 1.1 eV too narrow, and can close."], "caution": "Some of these results are doubtful; see the notes after them.", "structure": {"cell": {"a": 10.731}, "sites": [["Ag", "4a", 0, 0, 0], ["Sc", "4c", 0.25, 0.25, 0.25], ["Sc", "16e", 0.6299, 0.6299, 0.6299], ["S", "16e", 0.3828, 0.3828, 0.3828], ["S", "16e", 0.8654, 0.8654, 0.8654]], "relaxed_in": "r²SCAN", "starting_structure": "a calculated one from the Alexandria database"}, "values": {"lines_allowed_by_symmetry": 13, "strongest_line_cm-1": 374, "strongest_line_percent_of_area": 28, "strongest_line_efficiency_1e-9_per_cm_per_sr": 1200, "total_efficiency_1e-9_per_cm_per_sr": 4400, "lines": [{"frequency_cm-1": 82, "symmetry": "T2", "area_percent_of_strongest": 27, "kinetic_energy_and_motion": "Ag 73%, S 16%"}, {"frequency_cm-1": 134, "symmetry": "T2", "area_percent_of_strongest": 6, "kinetic_energy_and_motion": "Sc 59%, S 38%"}, {"frequency_cm-1": 148, "symmetry": "E", "area_percent_of_strongest": 5, "kinetic_energy_and_motion": "Sc 78%, S 22%"}, {"frequency_cm-1": 205, "symmetry": "E", "area_percent_of_strongest": 97, "kinetic_energy_and_motion": "S 100%"}, {"frequency_cm-1": 220, "symmetry": "T2", "area_percent_of_strongest": 7, "kinetic_energy_and_motion": "S 68%, Sc 30%; stretches Sc–S"}, {"frequency_cm-1": 237, "symmetry": "T2", "area_percent_of_strongest": 62, "kinetic_energy_and_motion": "Sc 60%, S 37%"}, {"frequency_cm-1": 264, "symmetry": "E", "area_percent_of_strongest": "<1", "kinetic_energy_and_motion": "S 78%, Sc 22%; stretches Sc–S"}, {"frequency_cm-1": 286, "symmetry": "T2", "area_percent_of_strongest": 4, "kinetic_energy_and_motion": "S 80%, Sc 19%"}, {"frequency_cm-1": 287, "symmetry": "A1", "area_percent_of_strongest": "<1", "kinetic_energy_and_motion": "Sc 62%, S 38%"}, {"frequency_cm-1": 328, "symmetry": "T2", "area_percent_of_strongest": 22, "kinetic_energy_and_motion": "S 62%, Sc 38%; stretches Sc–S"}, {"frequency_cm-1": 353, "symmetry": "T2", "area_percent_of_strongest": 20, "kinetic_energy_and_motion": "S 54%, Sc 45%; stretches Sc–S"}, {"frequency_cm-1": 360, "symmetry": "A1", "area_percent_of_strongest": 8, "kinetic_energy_and_motion": "S 93%; stretches Sc–S"}, {"frequency_cm-1": 374, "symmetry": "A1", "area_percent_of_strongest": 100, "kinetic_energy_and_motion": "S 69%, Sc 31%; stretches Sc–S"}], "optical_modes_by_where_symmetry_allows_them": {"Raman": "3A1 + 3E", "Raman and infrared": "7T2", "neither Raman nor infrared": "3T1"}, "mean_electronic_permittivity": 6.62}, "ground_state": {"method": "r²SCAN", "program": "dft", "energy_above_hull_meV_per_atom": 31, "magnetic_order": "none"}, "notes_on_the_results": {"notes": ["The line at 205 cm⁻¹ is 97% as strong as the strongest, so a small error could make them change places.", "In the vibration at 374 cm⁻¹, with the largest move of an atom taken as 0.1 Å, the first-order changes of length include −0.04 to +0.09 Å for Sc–S (2.47 to 2.66 Å long, and changing most at 2.53) and −0.10 Å for Ag–S (2.50 Å long).", "For the three strongest lines, the sites with at least 15% of the kinetic energy are: S2 (69%) and Sc2 (31%) in the A1 line at 374 cm⁻¹; S1 (77%) and S2 (23%) in the E line at 205 cm⁻¹; Sc2 (55%) and S2 (30%) in the T2 line at 237 cm⁻¹. An element's sites are numbered in the structure's order.", "With a least direct gap of only 1.70 eV in r²SCAN, the Raman strengths are rough, and in our test a gap of 1.2 eV gave ZnO the wrong strongest line. They grow fast as a gap narrows, so any error in the gap shows in them, and a laser of 2.33 eV that is near the real gap, or above it, gives other strengths, by resonance.", "Polar modes are given at their transverse frequencies, with only the Raman area that is scattered within about 15 cm⁻¹ of those. Their longitudinal and oblique waves scatter at other frequencies, up to 401 cm⁻¹, and are left out of the lines, the total and the shares."]}, "run_times": {"this_property": ["r²SCAN DFPT Γ-point phonons, permittivity and Born charges with their ground state (14 atoms, 4×4×4 k-mesh, further k-points of its own for the field's response): 29 s on 16 vCPUs (AMD EPYC).", "r²SCAN DFPT Raman tensors and χ⁽²⁾ with their ground state (14 atoms, 3×3×3 k-mesh, further k-points of its own for the field's response): 74 s on 16 vCPUs (Intel Xeon).", "Together these used 27 vCPU-minutes."]}}